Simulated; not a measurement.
{"film": "amorphous In–Ga–Zn oxide (In:Ga:Zn = 1:2:1)", "defect": "one added H", "series": "Added H atoms in amorphous In–Ga–Zn oxide (In:Ga:Zn = 1:2:1), from site to site", "method": "Plane-wave PAW DFT in our DFT code, at the one k-point (¼, ¼, ¼) and at the film's own fixed lattice. r²SCAN found the structures, with the middle of a smooth cutoff at 330 eV in the searches and then at 540 eV. HSE06, DD-PBE0 and HISS are single points at those structures, at 510 eV. DD-PBE0 has 1/ε∞ = 0.287 of exact exchange, by the film's calculated ε∞, and HISS is a double range-separated hybrid. An even number of electrons was relaxed without spin, and then tested for a lower magnetic state in r²SCAN, but in the hybrids only at saddles with a narrow gap. \"HSE06, relaxed\" is no single point, but has each structure converged again in HSE06. At each charge DFT relaxed starting structures about the site, and for a full shell that stayed there a learned potential proposed more. The lowest form at the site was taken, which needn't be the lowest in the cell. Where hops were searched, it then settled, step by step, into any lower minimum that it reaches with its electrons kept, either over less than 0.2 eV or, if that minimum is no hop away, by a way no higher than its lowest hop. Values are for the settled form unless they say otherwise. H was searched throughout one sphere, of radius 3.5 Å about an O, so its forms lie at different places. At +1 it's a hydroxyl. At −1 it was searched as H⁻ on metal, and separately as a hydroxyl beside two electrons that metals trap within 4.2 Å of the H, and a level takes the lower of those in each method unless it says otherwise. That second search mostly began by drawing two metals together as the O between them made way. It had no learned potential, hops or settling, so how fast its form arises is unknown, and charge 0 wasn't started from it. A hop moves an O or H by over 1.5 Å to another site, or changes what an H is bonded to. It keeps any trapped electrons at every minimum and saddle on its way, and in r²SCAN has a barrier back of at least 0.15 eV. Its barrier is r²SCAN's highest saddle over the start, with no zero-point energy or correction for images. Where it has several, those within 0.1 eV of that one were tested too, and some lower ones, as where its prefactor is large. Its rate adds the waiting time over any of them that lengthens the wait by a quarter or more in some method. An untested one may still be the slowest. A rate is along that one way, and counts no time in any minimum but the start. A hop's end may fall further. A single hop may be undone, so these aren't the activation energies of diffusion. Climbing-image nudged elastic bands (NEBs) ran towards the likeliest neighbouring minima. A saddle was sought at each hump, and any that converged was relaxed down both sides, until saddles, or NEBs with no hump, joined the two ends, or a few rounds had run. The lowest hops found are given, with each sort of end in turn. Rates are from harmonic transition-state theory with quantum modes and no thermal expansion, times Skodje and Truhlar's tunnelling factor for a parabolic barrier. A prefactor is one saddle's rate divided by exp(−barrier/kT), so it includes the zero-point energy, which the barrier leaves out. Every method's rate has r²SCAN's prefactor, in which any other mode within 15 cm⁻¹ of zero counts as 15. The modes are the whole cell's, at the lower cutoff. Structures and charges are r²SCAN's. In, Ga and Zn count as bonded to O within 2.65, 2.35 and 2.5 Å, and to H within 2.45, 2.2 and 2.25. A bond to O is broken or made if it passes that by 0.15 Å on both sides. Coordinates are in Å from the O, the vacant site, the H or the middle of two H.", "film's_making": "The film is modelled by 8 cubic, periodic and stoichiometric cells of 171 atoms, with no surface and no hydrogen of their own. A learned potential cooled each from a melt, at 10 K/ps from 1,900 to 700 K, at no pressure. r²SCAN relaxed the cells to zero pressure, though a cube keeps a shear stress of about 1 GPa, and aged them: it put a vacancy (neutral, and +2) or a proton at each O, or a hydride beside each metal atom, relaxed, undid that and relaxed again, and kept any form that was over 0.04 eV lower with no O–O or metal–metal bond. A wider search can still find lower ones. A sputtered or ALD film isn't made so, and its structure may differ.", "known_errors": "At 34 sites r²SCAN's search was repeated with twice the effort and another seed. Of their 50 lowest barriers, 37 stayed within 0.05 eV. The rest moved by a median of 24%, and three several-fold, mostly as the defect began in another form. At the full cutoff and with opposite finite differences, 12 hops' r²SCAN prefactors moved by 0.08 of a decade (root mean square; 20%), but the harmonic approximation itself wasn't tested. Converged again in cells eight times as large, in r²SCAN at the lower cutoff, 61 barriers moved by 0.10 eV (root mean square; 12% of their mean), and most where the defect rearranges the film widely. Nine more had saddles whose filled level lay over r²SCAN's conduction edge or within 0.3 eV of it, and at least four of those ionised. Even with their electrons kept at the defect, the nine fell by 25% on average (17% in HSE06 at those structures), and two by over 75%. At the same structures, 31 r²SCAN barriers differed in VASP by 0.05 eV (root mean square; 6%). Against the RPA at the same structures, 36 barriers of defects with H were on average 12% lower in r²SCAN, and 7 to 8% in HSE06 and DD-PBE0, while HISS's scattered by 12%. For 24 of bare vacancies, the root mean square difference was 5% in HSE06 and DD-PBE0, 10% in r²SCAN and 14% in HISS. ", "lab_check": "We found no measurement of single hops in a film, or of H⁻'s, so only H⁺'s long-range diffusion was tested. For H⁺ in crystalline In₂O₃, HSE06's diffusivity at 450 °C was 6 times the measured one, within our bar of 30 times, but its activation energy was 44% (0.21 eV) too high, which misses our bar of 25%. In amorphous InGaZnO₄, HSE06's diffusivity (a geometric mean of eight cells) was off from four measured ones by a factor of 12 (from the logarithms' root mean square), within the bar of 30, being about 12 times too low at 100 °C and 19 times too high at 400. Its activation energy was 54% (0.44 eV) over the slope through those four, which misses the bar of 25%, and the other methods' were 46 to 68% over. The search was widened after the first comparison, in which HSE06 had a factor of 14 and 61%. The four are from one study, by way of a later paper's figure, of films rich in H whose ratio we took to be 1:1:1, and don't lie on one line: deuterium's slope up to 200 °C is 0.89 eV, and H's from 300 °C is 1.29. In crystalline ZnO, where we set no bar as measured slopes disagree, HSE06's diffusivity at 300 °C was about 85 times two measured ones, which traps may lower. Models of films' anneals and transistors' drift that were built on like calculations have missed their tests against measurements.", "cell": {"atoms": "In18 Ga36 Zn18 O99", "side_Å": 12.97, "film's_density_g/cm³": 5.66}, "site": "cell 4, site 139, an O that was chosen at random, apart from its cell's others", "charges": [{"charge": "+1", "start": {"hydrogen_is": "a hydroxyl", "hydrogen": [{"nearest_O_Å": 0.978, "next_O_Å": 1.85, "between_those_O_Å": 2.74, "nearest_O's_metals": "Zn at 1.94 Å (4 O), Ga at 1.96 Å (5 O), Zn at 2.23 Å (5 O)", "Bader_charge_e": 0.6}]}, "search": "34 relaxations at neighbouring places, 42 NEBs and 54 saddles", "hops": [{"hop": "the proton moves to another O", "saddles_on_the_way": 1, "at_the_highest": "H turns on its O", "H_moves_Å": [2.8], "film's_change": {"furthest_move": "O by 0.58 Å", "move_over_0.5_Å": "2 O and 1 Ga", "bonds_broken": "2 Ga–O", "bonds_made": "1 In–O"}, "saddle": {"its_unstable_mode_moves_most": "H", "hydrogen": [{"nearest_O_Å": 0.969, "next_O_Å": 2.1, "between_those_O_Å": 2.79, "nearest_O's_metals": "Ga at 1.87 Å (4 O), Ga at 1.90 Å (4 O)", "Bader_charge_e": 0.6}], "atoms_within_3.5_Å_of_the_moving_H_xyz": "H 0.00 0.00 0.00; O 0.47 -0.19 0.83; O 0.81 0.13 -1.93; Ga 1.44 1.42 1.07; O -2.01 0.70 -0.92; Ga -0.98 -0.21 -2.12; Ga -0.47 -1.34 1.97; O 0.51 2.42 -0.20; Ga 1.17 1.98 -1.90; Zn -3.04 0.51 0.64; O -2.28 -0.77 2.06; O -1.09 -2.02 -2.21; O -0.87 -2.95 1.00; Zn 2.30 -1.08 -2.16; O 3.16 0.83 1.06", "imaginary_wavenumber_cm⁻¹": 412}, "end": {"hydrogen_is": "a hydroxyl", "hydrogen": [{"nearest_O_Å": 0.994, "next_O_Å": 1.66, "between_those_O_Å": 2.61, "nearest_O's_metals": "Ga at 1.86 Å (4 O), Ga at 1.89 Å (4 O)", "Bader_charge_e": 0.63}]}, "end_over_the_start_eV": {"r²SCAN": 0.18, "HSE06": 0.15, "DD-PBE0": 0.13, "HISS": 0.06, "HSE06, relaxed": 0.16}, "barrier_eV": {"r²SCAN": 0.33, "HSE06": 0.32, "DD-PBE0": 0.3, "HISS": 0.22, "HSE06, relaxed": 0.33}, "barrier's_range_across_methods": {"eV": 0.11, "percent_of_their_mean": 37}, "zero-point_change_eV": 0.02, "rates": {"100 °C": {"prefactor_THz": 2.6, "log10_of_the_rate_per_second": {"r²SCAN": 7.9, "HSE06": 8.0, "DD-PBE0": 8.4, "HISS": 9.4, "HSE06, relaxed": 8.0}, "range_in_decades": 1.5, "H's_rate_over_D's": 1.4}, "250 °C": {"prefactor_THz": 3.1, "log10_of_the_rate_per_second": {"r²SCAN": 9.3, "HSE06": 9.4, "DD-PBE0": 9.6, "HISS": 10.4, "HSE06, relaxed": 9.3}, "range_in_decades": 1.1, "H's_rate_over_D's": 1.3}, "400 °C": {"prefactor_THz": 3.4, "log10_of_the_rate_per_second": {"r²SCAN": 10.0, "HSE06": 10.1, "DD-PBE0": 10.3, "HISS": 10.9, "HSE06, relaxed": 10.1}, "range_in_decades": 0.8, "H's_rate_over_D's": 1.3}}}, {"hop": "the proton moves to another O", "saddles_on_the_way": 2, "at_the_highest": "H turns on its O", "H_moves_Å": [3.59], "film's_change": {"furthest_move": "Zn by 0.89 Å", "move_over_0.5_Å": "1 Zn", "bonds_broken": "1 Zn–O"}, "saddle": {"its_unstable_mode_moves_most": "H", "hydrogen": [{"nearest_O_Å": 0.962, "next_O_Å": 2.28, "between_those_O_Å": 2.65, "nearest_O's_metals": "Ga at 1.89 Å (5 O), Zn at 1.90 Å (4 O)", "Bader_charge_e": 0.53}], "atoms_within_3.5_Å_of_the_moving_H_xyz": "H 0.00 0.00 0.00; O 0.67 -0.25 0.64; Zn -0.60 0.84 -1.69; Zn -0.46 -0.46 2.15; O 1.12 -0.25 -1.97; O -2.03 -0.54 -0.96; Ga 2.08 -0.97 -0.40; O -1.43 2.00 -0.34; Ga -1.74 -2.37 -0.20; O -1.85 -1.78 1.60; In -2.87 0.86 0.63; O -1.73 0.87 2.53; O 1.72 -2.73 -0.86; O 0.35 2.19 -2.69", "imaginary_wavenumber_cm⁻¹": 375}, "end": {"hydrogen_is": "a hydroxyl", "hydrogen": [{"nearest_O_Å": 0.968, "next_O_Å": 2.42, "between_those_O_Å": 2.89, "nearest_O's_metals": "Ga at 2.03 Å (5 O), In at 2.30 Å (6 O), In at 2.50 Å (5 O)", "Bader_charge_e": 0.55}]}, "end_over_the_start_eV": {"r²SCAN": 0.09, "HSE06": 0.07, "DD-PBE0": 0.05, "HISS": -0.03, "HSE06, relaxed": 0.07}, "barrier_eV": {"r²SCAN": 0.56, "HSE06": 0.6, "DD-PBE0": 0.6, "HISS": 0.6, "HSE06, relaxed": 0.6}, "barrier's_range_across_methods": {"eV": 0.04, "percent_of_their_mean": 7}, "zero-point_change_eV": -0.02, "other_saddles_that_slow_it": [{"over_r²SCAN's_highest_eV": {"r²SCAN": -0.03, "HSE06": -0.07, "DD-PBE0": -0.07, "HISS": -0.05}, "imaginary_wavenumber_cm⁻¹": 1044, "zero-point_change_eV": -0.1, "prefactor_THz": {"100 °C": 210.0, "250 °C": 63.0, "400 °C": 34.0}}], "rates": {"100 °C": {"prefactor_THz": 20.0, "log10_of_the_rate_per_second": {"r²SCAN": 5.7, "HSE06": 5.2, "DD-PBE0": 5.1, "HISS": 5.1, "HSE06, relaxed": 5.2}, "range_in_decades": 0.6, "H's_rate_over_D's": 1.5}, "250 °C": {"prefactor_THz": 21.0, "log10_of_the_rate_per_second": {"r²SCAN": 7.8, "HSE06": 7.5, "DD-PBE0": 7.5, "HISS": 7.5, "HSE06, relaxed": 7.5}, "range_in_decades": 0.4, "H's_rate_over_D's": 1.6}, "400 °C": {"prefactor_THz": 22.0, "log10_of_the_rate_per_second": {"r²SCAN": 9.0, "HSE06": 8.8, "DD-PBE0": 8.7, "HISS": 8.7, "HSE06, relaxed": 8.8}, "range_in_decades": 0.3, "H's_rate_over_D's": 1.6}}, "notes": ["Its rates, and H's over D's (in r²SCAN), count the other saddle given too, while the barrier and the prefactor beside them are those of r²SCAN's highest alone. A height over it is from single points at both saddles, as the search left them, with spin tested only at a narrow gap. Relaxed HSE06 takes HSE06's."]}, {"hop": "the proton moves to another O", "saddles_on_the_way": 1, "at_the_highest": "H turns on its O", "H_moves_Å": [2.92], "film's_change": {"furthest_move": "Ga by 0.35 Å", "bonds_made": "2 Ga–O"}, "saddle": {"its_unstable_mode_moves_most": "H", "hydrogen": [{"nearest_O_Å": 0.989, "next_O_Å": 1.84, "between_those_O_Å": 2.65, "nearest_O's_metals": "Ga at 1.90 Å (4 O), Ga at 1.90 Å (4 O)", "Bader_charge_e": 0.6}], "atoms_within_3.5_Å_of_the_moving_H_xyz": "H 0.00 0.00 0.00; O 0.62 -0.51 -0.59; O -0.27 0.24 1.80; Ga 0.08 -2.09 0.32; Ga 1.93 0.86 -0.62; O -1.72 -1.39 0.48; Ga 0.24 2.03 1.74; Zn -2.55 -0.06 -0.88; O 1.84 1.95 0.82; O -1.54 0.31 -2.40; O 1.07 1.96 -1.83; O -0.93 2.71 0.39; Ga -2.03 -0.40 2.13; O 1.25 -2.21 1.69; Zn 1.00 -0.68 2.99; Ga -0.34 -0.62 -3.40; Ga -0.09 3.27 -1.18", "imaginary_wavenumber_cm⁻¹": 255}, "end": {"hydrogen_is": "a hydroxyl", "hydrogen": [{"nearest_O_Å": 0.969, "next_O_Å": 2.17, "between_those_O_Å": 3.08, "nearest_O's_metals": "Ga at 2.03 Å (5 O), Ga at 2.04 Å (6 O), Zn at 2.10 Å (4 O)", "Bader_charge_e": 0.57}]}, "end_over_the_start_eV": {"r²SCAN": 0.22, "HSE06": 0.23, "DD-PBE0": 0.23, "HISS": 0.26, "HSE06, relaxed": 0.21}, "barrier_eV": {"r²SCAN": 0.64, "HSE06": 0.62, "DD-PBE0": 0.6, "HISS": 0.53, "HSE06, relaxed": 0.62}, "barrier's_range_across_methods": {"eV": 0.11, "percent_of_their_mean": 17}, "zero-point_change_eV": 0.02, "rates": {"100 °C": {"prefactor_THz": 2.4, "log10_of_the_rate_per_second": {"r²SCAN": 3.8, "HSE06": 4.0, "DD-PBE0": 4.3, "HISS": 5.2, "HSE06, relaxed": 4.0}, "range_in_decades": 1.4, "H's_rate_over_D's": 1.2}, "250 °C": {"prefactor_THz": 2.8, "log10_of_the_rate_per_second": {"r²SCAN": 6.3, "HSE06": 6.5, "DD-PBE0": 6.7, "HISS": 7.3, "HSE06, relaxed": 6.5}, "range_in_decades": 1.0, "H's_rate_over_D's": 1.2}, "400 °C": {"prefactor_THz": 3.1, "log10_of_the_rate_per_second": {"r²SCAN": 7.7, "HSE06": 7.8, "DD-PBE0": 8.0, "HISS": 8.5, "HSE06, relaxed": 7.8}, "range_in_decades": 0.8, "H's_rate_over_D's": 1.2}}}], "notes": ["It also shifts to and from a neighbouring place, over less than 0.2 eV and with too low a barrier back to count as a hop."]}, {"charge": "−1", "start": {"hydrogen_is": "H on metal", "hydrogen": [{"nearest_O_Å": 2.434, "its_metals": "Zn at 1.55 Å (4 O), Ga at 2.06 Å (4 O)", "Bader_charge_e": -0.4}]}, "search": "42 relaxations at neighbouring places, 25 NEBs and 29 saddles", "ionising": "It can give electrons to the conduction band, as it becomes a hydroxyl. In r²SCAN the lowest such way found has its top 1.67 eV over the start. That is only an upper bound, and has no rate, since the band lies well over its true edge at this k-point.", "hops": "None with a converged saddle and its electrons trapped all the way was found within about 2.5 eV, which doesn't show that there is none."}], "note_on_the_runs": "A run of rough relaxations has up to four, with the time of all and the steps of the longest.", "run_times": ["rough r²SCAN relaxations of a search, in our DFT code, 21 runs (172 atoms): 142 to 550 s each on 8 vCPUs (AMD EPYC, Intel Xeon).", "rough r²SCAN bands, with their saddles and descents, in our DFT code, 67 runs (172 atoms): 102 to 2,103 s each on 8 vCPUs (AMD EPYC, Intel Xeon).", "r²SCAN saddle search and single point, in our DFT code, 4 runs (172 atoms): 287 to 464 s each on 8 vCPUs (AMD EPYC).", "single points in HSE06, DD-PBE0, HISS, with the search for lower states, in our DFT code, 6 runs (172 atoms): 37 to 84 s each on one H200.", "HSE06 saddle search and single point, in our DFT code, 3 runs (172 atoms): 35 to 42 s each on one H200.", "r²SCAN relaxation and single point, in our DFT code, 3 runs (172 atoms): 241 to 277 s each on 8 vCPUs (AMD EPYC).", "HSE06 relaxation and single point, in our DFT code, 3 runs (172 atoms): 29 to 35 s each on one H200.", "the whole cell's rough r²SCAN force constants, by finite differences, in our DFT code, 4 runs (172 atoms): 172 to 225 s each on one H200.", "the whole cell's rough r²SCAN force constants, by finite differences, in our DFT code (172 atoms): 202 s on one H100.", "single points in r²SCAN, HSE06, DD-PBE0, HISS, with the search for lower states, in our DFT code, 2 runs (172 atoms): 47 to 56 s each on one H100."]}